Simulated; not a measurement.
{"formula": "BaLa2F8", "space_group": "C2/m", "property": "phonon spectrum", "method": {"name": "harmonic phonons by finite displacements in r²SCAN", "program": "Our DFT code for the forces and phonopy 4.13 for the interpolation, with our own scripts for the force constants and sums", "known_error": "In our tests of r²SCAN, 11 of 136 crystals with a measured structure had an imaginary mode, and in 7 crystals whose lowest mode was at 20i to 73i cm⁻¹, VASP's lay within 9 cm⁻¹ of it."}, "notes": ["The force constants are from frozen waves at 9 distinct wavevectors, on a superlattice that is at least 14 Å across.", "The LO–TO splitting is from Born charges and ε∞ found by perturbation theory in our DFT code with r²SCAN.", "The optical frequencies at Γ are without the shift of the longitudinal modes.", "The zone's boundary is listed only where a wave doubles the cell.", "The dispersion's lines are in the reciprocal axes of the conventional cell, and run from Γ up to the wave that doubles the primitive cell. A point with * is interpolated, which is least sure for the lowest branches, and can make a real mode imaginary. At ζ = 0 the longitudinal modes have their shift for that direction.", "A negative frequency is an imaginary one.", "Wavevectors q are in the reciprocal axes of the conventional cell. After ≡ comes the shortest equivalent one.", "The remaining notes are on the crystal's structure and ground state.", "The gap of a halide in r²SCAN is typically 25 to 35% too narrow, by our tests."], "caution": "Some of these results are doubtful; see the notes after them.", "values": {"has_imaginary_modes": true, "most_imaginary_frequency_cm-1": -47, "most_imaginary_at": "q = (1, 0, 1/2) ≡ (0, 1, 1/2)", "highest_frequency_cm-1": 462, "optical_frequencies_at_gamma_cm-1": [29, 62, 87, 95, 108, 120, 137, 154, 154, 163, 170, 197, 199, 218, 225, 225, 231, 240, 247, 249, 267, 284, 286, 286, 294, 317, 356, 356, 366, 414], "highest_longitudinal_frequency_at_gamma_cm-1": 462, "frequencies_at_zone_boundary_cm-1": {"q = (1, 0, 1/2) ≡ (0, 1, 1/2)": [-47, 48, 66, 75, 79, 80, 112, 122, 130, 133, 134, 165, 171, 173, 174, 189, 224, 232, 242, 251, 255, 267, 268, 278, 280, 283, 296, 303, 319, 321, 342, 437, 456], "q = (0, 0, 1/2)": [-18, 52, 53, 62, 78, 85, 108, 131, 134, 145, 148, 169, 170, 179, 198, 208, 211, 223, 228, 233, 240, 241, 260, 278, 278, 294, 302, 303, 318, 336, 344, 439, 452], "q = (1/2, 1/2, 1/2)": [21, 51, 58, 64, 80, 87, 116, 123, 125, 139, 146, 158, 158, 180, 196, 203, 210, 233, 235, 245, 250, 253, 272, 272, 280, 307, 309, 316, 316, 321, 322, 447, 448], "q = (1/2, 1/2, 0)": [25, 44, 51, 74, 76, 88, 97, 103, 119, 133, 135, 163, 166, 167, 189, 202, 217, 221, 231, 242, 251, 252, 259, 267, 288, 297, 316, 317, 352, 357, 367, 401, 422], "q = (1, 0, 0) ≡ (0, 1, 0)": [26, 27, 46, 50, 70, 85, 94, 105, 130, 132, 138, 157, 161, 167, 183, 189, 196, 235, 239, 242, 245, 266, 268, 269, 273, 282, 308, 324, 356, 356, 385, 396, 419]}, "dispersion_cm-1": {"(ζ, 0, 0)": {"ζ = 0": [0, 0, 0, 29, 62, 87, 105, 120, 121, 137, 154, 163, 163, 170, 199, 206, 223, 225, 225, 231, 241, 247, 267, 276, 286, 286, 294, 317, 356, 356, 366, 414, 422], "ζ = 1/2*": [25, 29, 53, 56, 77, 92, 99, 113, 120, 131, 136, 165, 170, 176, 177, 202, 210, 225, 239, 242, 246, 251, 258, 276, 279, 297, 309, 320, 354, 357, 370, 404, 417], "ζ = 1": [26, 27, 46, 50, 70, 85, 94, 105, 130, 132, 138, 157, 161, 167, 183, 189, 196, 235, 239, 242, 245, 266, 268, 269, 273, 282, 308, 324, 356, 356, 385, 396, 419]}, "(0, ζ, 0)": {"ζ = 0": [0, 0, 0, 29, 62, 87, 95, 108, 134, 137, 154, 154, 164, 170, 197, 199, 218, 225, 227, 231, 247, 249, 267, 284, 286, 286, 294, 317, 356, 356, 366, 408, 427], "ζ = 1/4*": [-4, 11, 29, 39, 64, 88, 94, 107, 123, 139, 147, 160, 162, 172, 194, 200, 212, 221, 231, 234, 247, 255, 264, 280, 284, 292, 294, 318, 354, 358, 366, 410, 424], "ζ = 1/2*": [11, 20, 31, 67, 76, 86, 92, 101, 105, 141, 142, 161, 164, 170, 189, 199, 201, 222, 232, 242, 249, 259, 261, 277, 281, 291, 300, 322, 354, 358, 369, 413, 418], "ζ = 1": [26, 27, 46, 50, 70, 85, 94, 105, 130, 132, 138, 157, 161, 167, 183, 189, 196, 235, 239, 242, 245, 266, 268, 269, 273, 282, 308, 324, 356, 356, 385, 396, 419]}, "(0, 0, ζ)": {"ζ = 0": [0, 0, 0, 57, 62, 87, 107, 110, 120, 137, 154, 163, 164, 170, 199, 205, 225, 225, 231, 241, 241, 247, 267, 268, 286, 286, 291, 294, 317, 356, 366, 414, 457], "ζ = 1/4*": [24, 38, 61, 62, 86, 98, 103, 107, 119, 140, 143, 165, 171, 177, 197, 205, 216, 221, 226, 234, 244, 256, 257, 276, 280, 291, 293, 304, 321, 333, 357, 439, 451], "ζ = 1/2": [-18, 52, 53, 62, 78, 85, 108, 131, 134, 145, 148, 169, 170, 179, 198, 208, 211, 223, 228, 233, 240, 241, 260, 278, 278, 294, 302, 303, 318, 336, 344, 439, 452]}}, "density_of_states": {"bin_width_cm-1": 25, "percent_of_modes": [1, 4, 8, 7, 6, 8, 7, 6, 6, 10, 9, 8, 7, 4, 2, 0, 1, 4, 1], "percent_imaginary": 0.5}, "mean_frequency_cm-1": null, "zero_point_energy_meV_per_atom": null, "vibrational_entropy_J_per_K_mol_atoms": null, "isochoric_heat_capacity_J_per_K_mol_atoms": null}, "structure": {"cell": {"a": 7.348, "b": 11.025, "c": 4.44, "beta": 101.82}, "sites": [["Ba", "2a", 0, 0, 0], ["La", "4h", 0, 0.323, 0.5], ["F", "4g", 0, 0.2447, 0], ["F", "4i", 0.377, 0, 0.2043], ["F", "8j", 0.1862, 0.1358, 0.5663]], "relaxed_in": "r²SCAN", "starting_structure": "a calculated one, made by putting other elements into a structure from the Materials Project or the Crystallography Open Database and relaxing it with the learned potential PET-OMat"}, "ground_state": {"method": "r²SCAN", "program": "our DFT code", "energy_above_hull_meV_per_atom": 39, "magnetic_order": "none"}, "notes_on_the_results": {"notes": ["There are imaginary modes at 2 of the 9 wavevectors that were calculated. The lowest calculated mode is 47i cm⁻¹ at q = (1, 0, 1/2) ≡ (0, 1, 1/2). It has 90% of its kinetic energy on F and 10% on Ba. F moves furthest. So the crystal would distort at 0 K, unless zero-point motion prevents it. Heat can make such a structure stable, which harmonic phonons can't show.", "The sums over the modes don't count as values, since they need every mode to be real. With every imaginary mode, which is 0.5% of all, taken as a real one of the same size, the sums over the zone give a mean frequency of 209 cm⁻¹, a zero-point energy of 38.9 meV per atom, and at 298 K an entropy of 30.4 and a heat capacity of 22.5 J/(K·mol of atoms). The lowest gap in the spectrum runs from 385 to 395 cm⁻¹."]}, "run_times": {"this_property": ["Our DFT code, r²SCAN single point, 90 runs: from 11 s (11 atoms, 64 k-points) to 29 s (22 atoms, 32 k-points) on 4 vCPUs (AMD EPYC), summing to 34 min.", "Our DFT code, r²SCAN single point, 35 runs (44 atoms, 16 k-points): 10 to 20 s each on 16 vCPUs (AMD EPYC), summing to 8.8 min.", "Our DFT code, r²SCAN DFPT permittivity and Born charges with their ground state (11 atoms, 54 k-points, further k-points of its own for the field's response): 9 s on 16 vCPUs (AMD EPYC).", "phonopy, phonon spectrum and thermal properties from given force constants (11 atoms): 4 s on 4 vCPUs (AMD EPYC).", "phonopy, phonon density of states from given force constants (11 atoms): 2 s on 4 vCPUs (AMD EPYC).", "phonopy, phonon dispersion from given force constants (11 atoms): 1 s on 4 vCPUs (AMD EPYC).", "Together these used 4.7 vCPU-hours."]}}